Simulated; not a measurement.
{"formula": "Ca2AgSb", "space_group": "Fm-3m", "property": "Bader charges", "method": {"name": "r²SCAN+rVV10, with Bader's analysis of the density", "program": "our DFT code", "known_error": "In our tests on over 100 crystals, our DFT code's and VASP's mean charges of an element differed by 0.01 e in the median, and by about 0.3 e at most, in perchlorates, where our DFT code's match a calculation with all the electrons."}, "notes": ["A Bader charge is not an oxidation state: in a salt it's usually smaller, and in an alloy it also counts how the atoms share the space.", "Our own script averages the atoms' charges, and gives any maximum of the density on a bond between two like atoms of a non-metal or metalloid to those atoms.", "Electrons between the atoms, as in an electride, count as an atom's unless the density has a maximum there.", "The values leave out spin–orbit coupling."], "caution": "The crystal's structure or ground state is in some doubt; see the notes after the results.", "values": {"mean_charges_e": {"Ca": 1.36, "Ag": -1.01, "Sb": -1.71}, "mean_basin_volumes_Å3": {"Ca": 14.8, "Ag": 32.1, "Sb": 42.9}}, "structure": {"cell": {"a": 7.476}, "sites": [["Ca", "8c", 0.25, 0.25, 0.25], ["Ag", "4a", 0, 0, 0], ["Sb", "4b", 0.5, 0.5, 0.5]], "relaxed_in": "r²SCAN+rVV10", "starting_structure": "a calculated one from the Alexandria database"}, "ground_state": {"method": "r²SCAN+rVV10", "program": "our DFT code", "energy_above_hull_meV_per_atom": 106, "magnetic_order": "none"}, "notes_on_the_results": {"notes": ["The remaining notes are on the crystal's structure and ground state.", "The ground state's bands, in r²SCAN+rVV10, touch or overlap only slightly, and that functional can close a real gap."]}, "run_times": {"this_property": ["Our DFT code, r²SCAN+rVV10 single point with Bader charges (4 atoms, 13×13×13 k-mesh): 9 s on 4 vCPUs (AMD EPYC)."]}}